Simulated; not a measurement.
{"formula": "In4Sn3O12", "space_group": "P1", "property": "point defect", "of": {"defect": "Mg on In's site", "site": ["In", "1a", 0.5343, 0.2897, 0.18]}, "method": {"name": "DD-RSH-CAM supercell at one k-point, with the atoms held where r²SCAN left them after a search in PBEsol, and corrected for its size", "program": "VASP 6.6.1, with our DFT code for the band gap and the permittivities, and pydefect 0.10.1 for the correction", "known_error": "Four deep acceptors' levels were 0.4 to 1.2 eV deeper than measured."}, "notes": ["Only the nearest neighbours are listed, so longer bonds may be left out.", "In our tests on nine oxides of Zn, Cd or main-group metals, DD-RSH-CAM's gap was always wider than the measured one, by 0.7 eV on average. So this gap may be too wide, and levels may lie nearer one edge or both than is given.", "The remaining notes are on the crystal's structure and ground state.", "The gap of an oxide of Zn, Cd, In or tetravalent Sn in r²SCAN is often half the real one."], "caution": "Some of these results are doubtful; see the notes after them.", "structure": {"cell": {"a": 6.184, "b": 6.242, "c": 6.273, "alpha": 99.47, "beta": 99.46, "gamma": 99.46}, "sites": [["In", "1a", 0, 0, 0], ["In", "1a", 0.0924, 0.5525, 0.2547], ["In", "1a", 0.5343, 0.2897, 0.18], ["In", "1a", 0.7058, 0.8153, 0.4666], ["Sn", "1a", 0.2558, 0.0831, 0.5444], ["Sn", "1a", 0.3968, 0.6902, 0.8627], ["Sn", "1a", 0.7922, 0.3746, 0.7243], ["O", "1a", 0.0781, 0.5859, 0.9063], ["O", "1a", 0.2159, 0.2647, 0.294], ["O", "1a", 0.3022, 0.7595, 0.5544], ["O", "1a", 0.3403, 0.0032, 0.9568], ["O", "1a", 0.4521, 0.373, 0.7511], ["O", "1a", 0.478, 0.6252, 0.1739], ["O", "1a", 0.574, 0.105, 0.4609], ["O", "1a", 0.7147, 0.7684, 0.8058], ["O", "1a", 0.8106, 0.2736, 0.0248], ["O", "1a", 0.8144, 0.4975, 0.4479], ["O", "1a", 0.9856, 0.1179, 0.6822], ["O", "1a", 0.9841, 0.8667, 0.2874]], "relaxed_in": "r²SCAN", "starting_structure": "a calculated one from the Materials Project"}, "values": {"host_band_gap_eV": 3.76, "stable_charges": null, "transition_levels": [{"charges": "+2/0", "above_valence_band_eV": null, "below_conduction_band_eV": null}, {"charges": "0/-1", "above_valence_band_eV": 2.04, "below_conduction_band_eV": 1.72}]}, "ground_state": {"method": "r²SCAN", "program": "our DFT code", "energy_above_hull_meV_per_atom": 40, "magnetic_order": "none"}, "notes_on_the_results": {"notes": ["Charges from +3 to −1 were calculated, in a supercell of 76 atoms whose images lie 9.5 Å apart. There, at one mean-value k-point, away from Γ, VASP relaxed 15 defect structures with PBEsol, and then, with r²SCAN, the best at each charge that the defect held. A relaxation stops, often at its first step in the second functional, once it is predicted to gain under 4 meV more in the first or 8 meV in the second, and that gain is counted. One that runs out of steps may have up to 50 meV left. The size correction (after Kumagai and Oba) uses a static permittivity of 15.9 to 19.7 by axis. Of three sites it is on the one that is lowest at a charge of −1, by 0.02 and 0.08 eV in PBEsol. Its other charges were started only there, and on another site its levels may differ. Of the four sites that In has, only three were calculated.", "VASP then ran DD-RSH-CAM on five of the defect's structures and on the perfect cell, with the atoms held. Those are the states that were stable in r²SCAN or might become so, and the hybrid hasn't tested any other charge. The valence-band top is the perfect cell's highest level, moved by r²SCAN's step from its k-point to the true top, and the gap of 3.8 eV is DD-RSH-CAM's by our DFT code. These values leave out spin–orbit coupling, which hardly changes the ground state's gap. DD-RSH-CAM's share of exact exchange falls from 100% at short range to 23% at long range, which is the inverse of the crystal's electronic permittivity, and is half way between at 0.3 Å.", "The study in r²SCAN has these doubts. The closed shell at a charge of +1 came out unstable beside a stable open one, from whose structure it wasn't started. So a lower form or spin of it may have been missed, and its energy and levels aren't settled. By this method a hole also traps itself in the perfect crystal, by 0.64 eV, so no more than the rest of its depth binds it to the defect. The hybrid ran only on its structures, so a level beside a charge of +1 isn't settled here either.", "As the Fermi level rises through the gap, the defect's charge seems to go from +2 to 0, then −1. (+2/0) isn't settled, and came out 1.41 eV above the valence-band top and 2.34 eV below the conduction-band bottom. It takes more than one electron at once, but there the charge +1 lies 0.01 eV higher, so near that a negative U isn't shown. (0/−1) lies 2.04 eV above the valence-band top and 1.72 eV below the conduction-band bottom.", "Counting from the valence-band top, the study from r²SCAN's energies, in HSE06's gap of 2.7 eV, has (+2/0) unsettled at 0.61 eV; (0/−1) at 1.15 eV. That puts (0/−1) 1.60 eV below HSE06's conduction-band bottom. That study's energy at a charge of 0 isn't plain r²SCAN's, whose self-interaction tends to spread a carrier. The trapped hole's energy is taken from its orbital, as calculated in the same structure without that carrier. Not all of that study's levels are settled.", "At a charge of −1, it has 6 O at 2.05 to 2.22 Å, where In had 6 O at 2.11 to 2.26 Å. At a charge of 0, with one unpaired electron and 83% of the atoms' spin on one O, it has 6 O at 2.06 to 2.21 Å, where In had 6 O at 2.11 to 2.26 Å. At a charge of +2, with one unpaired electron and 65% of the atoms' spin on one O, it has 5 O at 1.93 to 2.16 Å, where In had 6 O at 2.11 to 2.26 Å (of which 1 O is now 2.70 Å away), and lies 0.4 Å off the site, and one O atom has moved 1.4 Å off its site.", "At a charge of +2, DD-RSH-CAM leaves a force of 3.3 eV/Å, net of any in the perfect cell, on an atom, so that state might gain up to some tenths of an eV by relaxing. With self-interaction taken out, the study in r²SCAN traps a hole 1.15 eV from the valence-band top, at a charge of 0. Methods can differ by half an eV or more on such a carrier, even on one structure.", "Another form of this crystal is 1 meV per atom lower, so this one may be unstable to a distortion that this supercell can't hold."]}, "run_times": {"this_property": ["Our DFT code, r²SCAN DFPT permittivity and Born charges with their ground state (19 atoms, 75 k-points, further k-points of its own for the field's response): 3.7 min on 16 vCPUs (AMD EPYC).", "Our DFT code, RPA@r²SCAN dielectric matrix at one q-point with its ground state (19 atoms, 2 k-points, 964 empty bands, 150 eV screening cutoff): 21 s on 16 vCPUs (AMD EPYC).", "Our DFT code, DD-RSH-CAM single point (19 atoms, 48 k-points): 3.8 min on 16 vCPUs (AMD EPYC).", "Our DFT code, DD-RSH-CAM's screened stand-in single point with band energies (19 atoms, 48 k-points, bands at 1 k-point): 3.6 min on 16 vCPUs (AMD EPYC).", "Our DFT code, r²SCAN single point (19 atoms, 48 k-points): 17 s on 4 vCPUs (AMD EPYC).", "Our DFT code, HSE06 single point with band energies (19 atoms, 48 k-points, bands at 1 k-point): 2.6 min on 16 vCPUs (AMD EPYC).", "Our DFT code, r²SCAN single point with band energies (19 atoms, 100 k-points, bands at 4 k-points): 13 s on 16 vCPUs (AMD EPYC).", "Our DFT code, r²SCAN DFPT Γ-point phonons, permittivity and Born charges with their ground state (19 atoms, 75 k-points, further k-points of its own for the field's response): 5.1 min on 16 vCPUs (AMD EPYC).", "pydefect, finite-size charge corrections, 28 runs: 2 to 4 s each on 4 vCPUs, summing to 65 s.", "Its runs, timed or not, include those on the perfect crystal, and the semilocal search for the defect's structures."]}}